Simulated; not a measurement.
{"formula": "LiBa2OsO6", "space_group": "Fm-3m", "property": "magnetic ordering temperature, exchange couplings and magnons", "method": {"name": "r²SCAN linear response, with a classical Monte Carlo", "program": "The DFT code and UppASD 6.0.2", "known_error": "Our tests had too few crystals with such spins to give its error, but a weak ferromagnet's temperature can be over ten times too high."}, "notes": ["These values belong to the calculated collinear order, which may well not be the real one, and another order would have others.", "The spins are turned slightly, with all the electrons free to relax, and the energy is mapped on E = −Σ J e·e over pairs of unit vectors, so a positive J favours parallel spins.", "The response is on a k-mesh of 729 points, with 112 empty bands and a smearing of 0.1 eV.", "The Curie–Weiss temperature is much rougher than an ordering temperature, and can have the wrong sign where couplings compete.", "A coupling's neighbours are the number of such pairs that an atom of its first site has, on average.", "The values leave out spin–orbit coupling.", "The remaining notes are on the crystal's structure and ground state.", "Without a U, r²SCAN can turn an insulating oxide or halide with moments into a metal.", "The magnetic orders were compared without spin–orbit coupling, which is strong on Os, and can change which is lowest.", "r²SCAN can give a metal moments that are too large, or that the real one lacks, and can choose the wrong order."], "caution": "Some of these results are doubtful; see the notes after them.", "structure": {"cell": {"a": 8.099}, "sites": [["Li", "4a", 0, 0, 0], ["Ba", "8c", 0.25, 0.25, 0.25], ["Os", "4b", 0.5, 0.5, 0.5], ["O", "24e", 0.2669, 0, 0]], "relaxed_in": "r²SCAN", "starting_structure": "a measured one from the Crystallography Open Database"}, "values": {"curie_temperature_K": 112, "mean_field_temperature_K": 197, "curie_weiss_temperature_K": 197, "model_keeps_the_order": true, "magnon_bandwidth_meV": 177, "mean_spins_with_what_they_induce_μB": {"Os": 0.97}, "chief_couplings": [{"pair": "Os–Os", "distance_Å": 5.73, "neighbours": 12, "J_meV": 6.5}, {"pair": "Os–Os", "distance_Å": 8.1, "neighbours": 6, "J_meV": -2.27}, {"pair": "Os–Os", "distance_Å": 9.92, "neighbours": 24, "J_meV": -0.97}]}, "measured": ["The measured magnetic order is antiferromagnetic, at low temperature (quoted by da Cruz Pinha Barbosa et al., Chemistry of Materials, 2022).", "The measured Néel temperature is about 8 K (quoted by da Cruz Pinha Barbosa et al., Chemistry of Materials, 2022).", "The measured Weiss temperature is −40.5 K, from the magnetic susceptibility (quoted by Chen et al., arXiv:1009.5115, 2010).", "Another published value of the Weiss temperature is −55.7 K, from the high-temperature magnetic susceptibility, on a polycrystal (da Cruz Pinha Barbosa et al., Chemistry of Materials, 2022).", "A real order can be non-collinear, or repeat over a longer distance than any of the few arrangements that are calculated.", "A measured Weiss temperature is the intercept of a fit, and depends on the range that is fitted and on the crystal field as well as on the exchange.", "Measured: Curie-Weiss temperature -40.5 K (from the magnetic susceptibility).", "Measured: Curie-Weiss temperature -40 K (double perovskite).", "Measured: Curie-Weiss temperature -55.7 K (from the high-temperature magnetic susceptibility, on a polycrystal)."], "ground_state": {"method": "r²SCAN", "program": "dft", "energy_above_hull_meV_per_atom": 0, "magnetic_order": "ferromagnetic"}, "notes_on_the_results": {"notes": ["An oxide or a halide without a gap is often a false metal, whose couplings can be far from the real crystal's.", "In this calculation it is a metal.", "All of one atom's couplings add up to: Os +51.0 meV. The model fades them out between 7 and 14 Å, and each sum is of the faded ones, though the chief couplings are given whole.", "In the model this order is stable against every small turn, so no spiral, canting or other order lies lower.", "Moments this small change their size as they turn, which the model leaves out, so the temperatures may be wrong by a factor of two or more. Couplings that oppose this order cancel 35% of those that favour it. The Monte Carlo's figure is sensitive to errors in that share.", "The magnons are from linear spin-wave theory without anisotropy, and the stiffness D of ħω = Dq² is 118 meV Å². That is an exchange stiffness A of 0.35 pJ/m. But the long waves depend too much on distant couplings for that to be given as a value. The higher magnons would be broadened by the electrons' spin flips."]}, "run_times": {"this_property": ["r²SCAN single point (10 atoms, 5×5×5 k-mesh, spin-polarised, light settings): 8 s on 4 vCPUs (AMD EPYC).", "r²SCAN single point with exchange couplings (10 atoms, 9×9×9 k-mesh, spin-polarised): 1.8 min on 16 vCPUs (AMD EPYC).", "UppASD, classical Heisenberg Monte Carlo temperature scan with the model's ground state and spin waves (1 spin and 39 couplings per cell, supercells of some thousands of spins): 20 s on 16 vCPUs (AMD EPYC).", "Together these used 34 vCPU-minutes."]}}